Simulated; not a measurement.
{"formula": "SrIn2Te2Se2", "space_group": "Cccm", "property": "band gap under pressure", "method": {"name": "r²SCAN+rVV10, from cells of slightly less and more volume with the shape and atoms relaxed, at 0 K", "program": "dft", "known_error": "In our tests of r²SCAN on nine mostly stiff crystals without moments, the gap's dE/d ln V was on average 1.0 eV from the measured one and its dE/dP 7 meV per GPa, though a soft crystal's error per GPa can be many times that."}, "notes": ["The slopes leave out spin–orbit coupling, which can change them.", "The remaining notes are on the crystal's structure and ground state.", "The gap in r²SCAN+rVV10 is typically 20 to 30% too narrow, by our tests."], "caution": "Some of these results are doubtful; see the notes after them.", "values": {"gap_slope_with_pressure_meV_per_GPa": -45.3, "gap_slope_with_log_volume_eV": 1.24, "least_direct_gap_slope_with_log_volume_eV": null, "hydrostatic_bulk_modulus_GPa": 27.3}, "structure": {"cell": {"a": 6.984, "b": 11.494, "c": 11.385}, "sites": [["Sr", "4a", 0, 0, 0.25], ["In", "8l", 0.0122, 0.263, 0], ["Te", "8l", 0.2348, 0.9342, 0], ["Se", "8k", 0.25, 0.25, 0.1774]], "relaxed_in": "r²SCAN+rVV10", "starting_structure": "a calculated one, made by putting other elements into a structure from the Materials Project or the Crystallography Open Database and relaxing it with the learned potential PET-OMat"}, "ground_state": {"method": "r²SCAN+rVV10", "program": "dft", "energy_above_hull_meV_per_atom": 40, "band_gap_eV": 1.73, "band_gap_with_spin_orbit_eV": 1.66, "magnetic_order": "none"}, "notes_on_the_results": {"notes": ["With 2% less and more volume (steps of 0.02 in ln V), and the shape and atoms relaxed, the pressure changes by +0.57 and −0.52 GPa, which is a bulk modulus of 27.3 GPa. Each 1% of volume changes a by 0.21%, b by 0.41% and c by 0.38%.", "The r²SCAN+rVV10 gap changes by −27 meV when squeezed and by +23 meV when stretched, so dE/d ln V is 1.24 eV and dE/dP is −45.3 meV per GPa.", "The least direct gap changes by −16 meV when squeezed and by −2 meV when stretched. Those make no single slope. The squeezed side alone gives a dE/d ln V of 0.82 eV and the stretched side −0.10, and neither counts as a result."]}, "run_times": {"this_property": ["r²SCAN+rVV10 relaxation in a fixed cell, 6 runs (14 atoms, 96 k-points): from 8 s (1 step) to 37 s (4 steps) on 16 vCPUs, summing to 2.2 min.", "r²SCAN+rVV10 single point with band energies, 3 runs (14 atoms, 24 k-points, bands at 26 k-points): 6 to 18 s each on 16 vCPUs, summing to 41 s.", "Together these used 46 vCPU-minutes."]}}